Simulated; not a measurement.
{"formula": "SrPbO3", "space_group": "Pnma", "property": "electronic permittivity and Born charges", "method": {"name": "HSE06 perturbation theory, with the ions held, on the structure from r²SCAN", "program": "dft", "known_error": "In our tests of HSE06 on 19 crystals without moments, the electronic permittivity was typically 2% from the measured one, and at worst 35% too low."}, "notes": ["The indices and the reflectance, at normal incidence, hold well below the gap and above the vibrations, and the polarisability is by Clausius and Mossotti's relation. A single permittivity is a mean over directions, and the single index and the reflectance follow from the mean electronic permittivity. The principal indices are listed lowest first, and the birefringence is their spread.", "Tensors have x along a and y in the plane of a and b, and a Born tensor is that of the atom at its site's listed position, with a row for each direction of the field. An element's sites are numbered in the structure's order.", "The structure's stability wasn't tested in HSE06.", "The values leave out spin–orbit coupling."], "caution": "Some of these results are doubtful; see the notes after them.", "structure": {"cell": {"a": 6.013, "b": 8.355, "c": 5.876}, "sites": [["Sr", "4c", 0.0491, 0.25, 0.4875], ["Pb", "4a", 0, 0, 0], ["O", "4c", 0.4639, 0.25, 0.597], ["O", "8d", 0.2045, 0.5511, 0.7016]], "relaxed_in": "r²SCAN", "starting_structure": "a measured one from the Crystallography Open Database"}, "values": {"electronic_permittivity": 5.13, "refractive_index": 2.27, "principal_refractive_indices": [2.255, 2.262, 2.278], "birefringence": 0.023, "reflectance_below_the_gap": 0.15, "electronic_polarisability_Å3_per_formula_unit": 10.2, "electronic_permittivity_tensor": [[5.19, 0, 0], [0, 5.12, 0], [0, 0, 5.09]], "born_charges_e": [{"site": "Sr", "mean": 2.48, "tensor": [[2.51, 0, 0.31], [0, 2.41, 0], [0.13, 0, 2.51]]}, {"site": "Pb", "mean": 4.79, "tensor": [[4.88, 0, -0.55], [-0.23, 4.77, -0.73], [0.49, 0.84, 4.73]]}, {"site": "O1", "mean": -2.42, "tensor": [[-1.79, 0, -0.21], [0, -3.43, 0], [-0.02, 0, -2.04]]}, {"site": "O2", "mean": -2.43, "tensor": [[-2.8, 0.13, 0.8], [0.12, -1.87, 0.02], [0.78, -0.01, -2.6]]}]}, "ground_state": {"method": "r²SCAN", "program": "dft", "energy_above_hull_meV_per_atom": 0, "magnetic_order": "none"}, "notes_on_the_results": {"notes": ["Where the gap without exact exchange is narrow or closed, as it is here, HSE06's electronic permittivity can be far off. In our test on PbS, as HSE06 relaxed it, it was 24% too low.", "The remaining notes are on the crystal's structure and ground state.", "Learned potentials relaxed some other structures of this formula and put them higher, and DFT didn't calculate them, so one may still be lower.", "At its size, the gap in r²SCAN is typically 20 to 40% too narrow, by our tests, and can be under half the real one."]}, "run_times": {"this_property": ["HSE06 single point (20 atoms, 36 k-points): 43 s on 16 vCPUs (Intel Xeon).", "HSE06 DFPT permittivity and Born charges with their ground state (20 atoms, 36 k-points, 288-point k-mesh for the field's response in a reduced basis, 2×2×2 k-mesh for the exact exchange in that response): 50 min on 32 vCPUs (Intel Xeon).", "Together these used 27 vCPU-hours."]}}